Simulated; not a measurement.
{"formula": "KI", "space_group": "Fm-3m", "property": "relaxed structure and ground state", "method": {"name": "LAK", "program": "VASP 6.6.1", "in_general": "The crystal is relaxed with density functional theory in VASP, a plane-wave PAW code, using LAK, a meta-GGA functional, with spin. DFT starts from a learned potential's guess (PET-MAD or PET-OMat) where that lies near the starting structure, and from the starting structure too where the guess goes far. A few collinear magnetic orders are tried wherever a moment survives, and the relaxation keeps the starting symmetry unless such an order lowers it. All this is at 0 K, for perfectly ordered crystals, without zero-point energy, spin–orbit coupling, a Hubbard U or long-range dispersion forces. VASP gives the energies, forces and stresses, and our own optimiser moves the atoms and the cell, with the stress corrected for the finite cutoff.", "caveats": ["Spin–orbit coupling, which is left out, may narrow this gap. In our tests on 207 iodides, pooled over methods from PBE and r²SCAN to hybrids and G₀W₀, it took 0.2 eV off the gap in the median, and up to 0.5."]}, "values": {"volume_Å3_per_atom": 43.77, "density_g_per_cm3": 3.15, "formation_energy_eV_per_atom": -1.672, "band_gap_eV": 4.52, "least_direct_gap_eV": 4.52, "magnetic_order": "none"}, "structure": {"cell": {"a": 7.049}, "sites": [["K", "4a", 0, 0, 0], ["I", "4b", 0.5, 0.5, 0.5]], "relaxed_in": "LAK", "starting_structure": "a measured one from the Crystallography Open Database", "before_relaxation": {"space_group": "Fm-3m", "cell": {"a": 7.049}, "sites": [["K", "4a", 0, 0, 0], ["I", "4b", 0.5, 0.5, 0.5]]}}, "measured": ["Measured at an unlisted temperature: a = 7.066 Å (Wyckoff, Crystal Structures, volume 1, 1963; COD 9008654). The relaxed volume is 0.7% smaller.", "The calculation began from the structure of COD 9009735 (the Crystallography Open Database).", "That cell is probably in kX units, and so 0.2% too short, which makes its volume 0.6% too small."], "notes_on_the_results": {"notes": ["Relaxed KI: space group Fm-3m, 2 atoms in the primitive cell, 43.77 Å³ per atom, 3.15 g/cm³", "Neighbours: K has 6 I at 3.52 Å [KI₆ octahedron]. I has 6 K at 3.52 Å.", "Formation energy: −1.672 eV per atom, from bcc K (space group Im-3m) and solid I₂ (space group Cmce).", "Magnetism: no moments survive from a start with parallel spins.", "Band gap (LAK): 4.52 eV, direct, at Γ. Spin–orbit coupling, which is left out, may narrow this gap. In our tests on 207 iodides, pooled over methods from PBE and r²SCAN to hybrids and G₀W₀, it took 0.2 eV off the gap in the median, and up to 0.5."]}, "run_times": {"this_calculation": ["VASP, LAK single point (2 atoms, 4×4×4 k-mesh, spin-polarised, light settings): 14 s on 4 vCPUs (AMD EPYC).", "The learned potential PET-OMat, finite-difference Hessian to precondition DFT's relaxation, 2 runs (2 atoms): 9 to 10 s each on 4 vCPUs (AMD EPYC).", "VASP, LAK relaxation, 2 runs (2 atoms, 3 steps): 39 s (4×4×4 k-mesh) and 59 s (6×6×6 k-mesh) on 4 vCPUs (AMD EPYC).", "VASP, LAK single point with band energies (2 atoms, 5×5×5 k-mesh, bands at 49 k-points): 57 s on 4 vCPUs (AMD EPYC).", "Together these used 13 vCPU-minutes."]}}